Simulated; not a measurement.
{"formula": "C17H18N2O3", "space_group": "P-1", "property": "orbital make-up of the electronic states", "method": {"name": "r²SCAN+rVV10, with Löwdin's projections of the states", "program": "our DFT code", "known_error": "In our tests on 61 crystals, our DFT code and VASP agreed within 0.05 eV on a centre and 1 point on a share nine times in ten, but another choice of orbitals often changes a share by 10 to 60% of itself, and typically moves a centre by 0.1 eV, or by 0.3 for an early metal's d and 0.7 for a metal's p."}, "notes": ["Our DFT code projects the states on free atoms' orbitals, made orthogonal by Löwdin's method, and our own script averages over energy, so counts and shares are approximate.", "A shell's centre is the mean energy of the middle 80% of its filled states, over all its element's atoms, and its marks are the means around their 10% and 90% points. Its count includes its share of the bonds, so a formally empty shell has one too.", "Energies are from the valence-band top, and states are counted down to −12 eV. A shell may have gaps between its marks, so its centre is a mean and needn't be a level. Weight in a distant band can pull a mark far out, and the centre too.", "The shares of the highest filled and the lowest empty state are means over any states that are degenerate with them. Those within 0.3 eV can differ, since a flatter band nearby can outweigh that state.", "The rest of the states lies in shells that aren't named, such as most elements' outer s, or in no orbital, as between the atoms.", "The remaining notes are on the crystal's structure and ground state.", "In a crystal of molecules, the gap in r²SCAN+rVV10 was typically 35 to 45% narrower than by G₀W₀ in our tests."], "caution": "Some of these results are doubtful; see the notes after them.", "structure": {"cell": {"a": 5.539, "b": 10.16, "c": 12.695, "alpha": 86.78, "beta": 78.34, "gamma": 85.3}, "sites": [["C", "2i", 0.0127, 0.2044, 0.3425], ["C", "2i", 0.0089, 0.9899, 0.7734], ["C", "2i", 0.0831, 0.7146, 0.5723], ["C", "2i", 0.1029, 0.8897, 0.2841], ["C", "2i", 0.1245, 0.8924, 0.687], ["C", "2i", 0.1518, 0.5313, 0.2122], ["C", "2i", 0.1923, 0.0713, 0.1419], ["C", "2i", 0.192, 0.4621, 0.1193], ["C", "2i", 0.1958, 0.0386, 0.8334], ["C", "2i", 0.3243, 0.7254, 0.5149], ["C", "2i", 0.328, 0.5203, 0.2781], ["C", "2i", 0.3653, 0.902, 0.6282], ["C", "2i", 0.4081, 0.381, 0.0923], ["C", "2i", 0.4399, 0.6397, 0.4248], ["C", "2i", 0.4179, 0.6333, 0.8421], ["C", "2i", 0.4648, 0.8195, 0.5447], ["C", "2i", 0.4569, 0.5634, 0.7492], ["H", "2i", 0.0446, 0.1616, 0.6631], ["H", "2i", 0.0305, 0.3593, 0.4467], ["H", "2i", -0.016, 0.5948, 0.2342], ["H", "2i", 0.1122, 0.1551, 0.0994], ["H", "2i", 0.0576, 0.4714, 0.068], ["H", "2i", 0.0979, 0.6316, 0.3897], ["H", "2i", 0.1001, 0.1099, 0.8917], ["H", "2i", 0.1987, 0.2178, 0.2989], ["H", "2i", 0.205, 0.8215, 0.2245], ["H", "2i", 0.2276, 0.9188, 0.3338], ["H", "2i", 0.2752, -0.0019, 0.0831], ["H", "2i", 0.3402, 0.1049, 0.1762], ["H", "2i", 0.2775, 0.9573, 0.8776], ["H", "2i", 0.2535, 0.6989, 0.8643], ["H", "2i", 0.3437, 0.0893, 0.7808], ["H", "2i", 0.3225, 0.5732, 0.6981], ["H", "2i", 0.3475, 0.1717, 0.499], ["H", "2i", 0.4779, 0.9757, 0.6478], ["O", "2i", 0.3047, 0.3301, 0.9333], ["O", "2i", 0.3353, 0.3844, 0.6005], ["O", "2i", 0.3622, 0.7676, 0.0252], ["N", "2i", 0.2749, 0.5928, 0.3708], ["N", "2i", 0.453, 0.3097, 0.9936]], "relaxed_in": "r²SCAN+rVV10", "starting_structure": "a measured one from the Crystallography Open Database"}, "values": {"filled_shells": {"C 2p": {"electrons_per_atom": 2.8, "centre_eV": -4.39, "lower_mark_eV": -9.1, "upper_mark_eV": -1.0}, "H 1s": {"electrons_per_atom": 0.7, "centre_eV": -5.36, "lower_mark_eV": -10.9, "upper_mark_eV": -2.4}, "O 2p": {"electrons_per_atom": 4.5, "centre_eV": -3.16, "lower_mark_eV": -7.8, "upper_mark_eV": -0.8}, "N 2p": {"electrons_per_atom": 2.7, "centre_eV": -6.49, "lower_mark_eV": -9.5, "upper_mark_eV": -1.2}}, "shares_within_0.3_eV_of_the_valence_band_top_percent": {"C 2p": 66, "N 2p": 21, "O 2p": 11, "the rest": 1}, "shares_within_0.3_eV_of_the_conduction_band_bottom_percent": {"O 2p": 41, "C 2p": 32, "N 2p": 24, "the rest": 3}, "shares_of_the_highest_filled_state_percent": {"C 2p": 68, "N 2p": 21, "O 2p": 9, "the rest": 1}, "shares_of_the_lowest_empty_state_percent": {"C 2p": 37, "O 2p": 37, "N 2p": 22, "H 1s": 1, "the rest": 3}}, "ground_state": {"method": "r²SCAN+rVV10", "program": "our DFT code", "energy_above_hull_meV_per_atom": 229, "magnetic_order": "none"}, "notes_on_the_results": {"notes": ["What a shell has below the lowest energy that is counted, as in the 2s bands of N, O and F, is left out, so its count can be short. That limit may run through a band here, so the marks and centres of H 1s may depend on it.", "The remaining notes are on the crystal's structure and ground state.", "Its volume ends 8% smaller than in the measured structure from which it began. The calculation leaves out thermal and zero-point expansion."]}, "run_times": {"this_property": ["Our DFT code, r²SCAN+rVV10 single point with density of states (80 atoms, 45 k-points, 300-point k-mesh for the density of states): 2.4 min on 16 vCPUs (AMD EPYC)."]}}